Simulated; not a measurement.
{"formula": "LiCmSe2", "space_group": "I4_1/amd", "property": "relaxed structure and formation energy", "method": {"name": "r²SCAN", "program": "dft", "known_error": "On compounds of Pa to Cm in our tests, with or without rVV10, it missed over 50 measured formation enthalpies by 0.07 to 0.08 eV per atom and 147 volumes by 2.2% on average."}, "notes": ["DFT took every step of the relaxation. No distortion of lower symmetry was looked for, except any that an order of spins or orbitals brings, so the crystal may be unstable against one.", "The values with spin–orbit coupling rest on a further run, with no atom moved and the spins started along c. All the others leave it out. With Pa to Cm we haven't tested the coupling's effect on the formation energy against measurement, and it can differ much between functionals and between programs.", "The hull is built from a list of measured and predicted phases of these elements, in the same method. Most of those were relaxed by a learned potential and then loosely by DFT, which in a few left the potential's cell as it was.", "In our tests the cohesive energies of Th to Cm missed by up to 1 eV per atom.", "The density takes Cm's mass number as 247.", "Nearly all the compounds of Cm from which the hull is built are copies of like elements' compounds, so a missing competing phase is likelier than usual.", "Curium has no stable isotope, so this crystal is radioactive.", "Its gap is called direct or indirect in the zone of the magnetic cell, which is twice as large as the crystal's primitive cell and folds its bands.", "The gap in r²SCAN is typically 20 to 30% too narrow, by our tests.", "With spin–orbit coupling a gap in r²SCAN is usually too narrow, so it needn't be nearer the real one than the gap without.", "r²SCAN can choose the wrong magnetic order, or give one to a crystal that really has none."], "structure": {"origin_choice": 2, "cell": {"a": 5.785, "c": 11.763}, "sites": [["Li", "4a", 0, 0.75, 0.125], ["Cm", "4b", 0, 0.25, 0.375], ["Se", "8e", 0, 0.25, 0.1276]], "relaxed_in": "r²SCAN", "before_relaxation": {"source": "a calculated one, made by putting other elements into a structure from the Materials Project or the Crystallography Open Database, with its cell estimated from like compounds, by learned potentials and a fit to DFT's volumes", "space_group": "I4_1/amd", "origin_choice": 2, "cell": {"a": 5.783, "c": 11.719}, "sites": [["Li", "4a", 0, 0.75, 0.125], ["Cm", "4b", 0, 0.25, 0.375], ["Se", "8e", 0, 0.25, 0.1265]]}}, "values": {"formation_energy_eV_per_atom": -1.839, "energy_above_hull_meV_per_atom": 10, "cohesive_energy_eV_per_atom": 4.44, "band_gap_eV": 2.08, "gap_is_direct": false, "least_direct_gap_eV": 2.17, "density_g_per_cm3": 6.95, "volume_Å3_per_atom": 24.6, "magnetic_order": "antiferromagnetic", "kind_of_order_is_decided_in_this_method": true, "net_moment_μB_per_formula_unit": 0.0, "formation_energy_with_spin_orbit_eV_per_atom": -1.825, "band_gap_with_spin_orbit_eV": 1.78, "dimensions_of_bonding": 3, "is_polar": false, "nearest_neighbours_Å": {"Cm–Se": 2.89, "Li–Se": 2.89}, "neighbours": {"Li": "6 Se (4 at 2.89 and 2 at 2.97 Å) [LiSe₆ octahedron]", "Cm": "6 Se (4 at 2.89 and 2 at 2.91 Å) [CmSe₆ octahedron]", "Se": "3 Li (2 at 2.89 and 1 at 2.97 Å) and 3 Cm (2 at 2.89 and 1 at 2.91 Å)"}, "lowest_mixture_of_other_formulas": [{"formula": "Cm2Se3", "space_group": "Pnma", "share_of_atoms": 0.625, "formation_energy_eV_per_atom": -2.061, "structure_is_by_analogy": true}, {"formula": "Li2Se", "space_group": "Fm-3m", "share_of_atoms": 0.375, "formation_energy_eV_per_atom": -1.429, "structure_is_from": "the Materials Project"}], "energy_above_that_mixture_meV_per_atom": -15}, "notes_on_the_results": {"notes": ["Through its 6 Se, Li shares edges with 4 Li and 8 Cm, and corners with 4 Li (Li–Se–Li 179°) and 2 Cm. Through its 6 Se, Cm shares edges with 8 Li and 4 Cm, and corners with 2 Li and 4 Cm (Cm–Se–Cm 179°).", "The formation energy is relative to bcc Li, antiferromagnetic distorted double hcp Cm and trigonal Se.", "The crystal lies 10 meV per atom above another structure of this formula, one built by analogy with a form of LiPuSe₂, in space group R-3m. That structure has a formation energy of −1.849 eV per atom and 24.3 Å³ per atom, and is listed with 4 atoms in its primitive cell. On its own mesh of k-points, that structure's gap is 2.0 eV in r²SCAN (a full calculation may find another magnetic order, and a gap that differs by about 1 eV).", "The relaxed crystal is itself among the listed phases, one built by analogy with a form of LiSmSe₂."]}, "run_times": {"relaxation_and_ground_state": ["r²SCAN single point, 11 runs (spin-polarised): from 10 s (8 atoms, 75 k-points, light settings) to 34 s (16 atoms, 32 k-points, light settings) on 4 vCPUs, summing to 3.9 min.", "r²SCAN single point, 2 runs (16 atoms, spin-polarised): 77 s (128 k-points) and 1.9 min (120 k-points) on 16 vCPUs (Intel Xeon).", "r²SCAN relaxation (8 atoms, 75 k-points, spin-polarised, 6 steps): 41 s on 4 vCPUs (AMD EPYC).", "r²SCAN single point with band energies, 3 runs (16 atoms, spin-polarised): from 10 s (25 k-points, bands at 10 k-points) to 2.6 min (128 k-points, bands at 67 k-points) on 16 vCPUs, summing to 3.5 min.", "r²SCAN+SOC single point with band energies, 2 runs (16 atoms, 25 k-points): 4.8 min (bands at 10 k-points) and 17 min (with a search for the band edges over many further k-points) on 16 vCPUs (Intel Xeon).", "Together these used 7.8 vCPU-hours."]}}